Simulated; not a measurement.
{"material": "amorphous Zr₀.₈Sr₀.₂O₁.₁N₀.₄₇ on GaN", "family": "amorphous insulators on GaN and silicon carbide", "design": {"channel": "GaN", "host": "Zr", "guest": "Sr", "share": 0.2, "nitrogen": 0.3}, "what": "one periodic stack of amorphous Zr₀.₈Sr₀.₂O₁.₁N₀.₄₇ and GaN(0001), with two interfaces", "formula": "Ga120Sr8Zr34H18N142O52", "method": "Quenched from the melt with the learned potential PET-MAD, and partly relaxed in r²SCAN with the channel's inner planes held. The barriers use this stack's line-up, HSE06 edges for the channel, and dielectric-dependent PBE0 edges for the vibrating glass. The channel is two mirrored halves, whose backs are capped with hydrogen and face each other across a gap.", "check_against_measurements": {"summary": "Barriers for holes were compared with 18 photoemission values from three groups, mostly of simple oxides on GaN. A change of insulator within one group's values was 0.63 eV off, against 1.03 eV for predicting no change, but among the metal oxides alone it was hardly better than predicting no change. Barriers for electrons failed the same check (1.6 eV off, no better than no change), and oxynitrides, the interface's own dipole and the other properties are unchecked.", "properties": {"barrier for holes": {"bar": "missed, with an error in a change of 0.63 eV, where 0.5 was allowed and predicting no change gives 1.03", "least_change_taken_as_resolved": "0.65 eV"}}, "failed": {"barrier for electrons": "an error in a change of 1.63 eV, against a bar of 0.50 and 1.60 for predicting no change"}}, "known_limit": "Against 12 measured cases on GaN and SiC, ten of this method's conduction edges were within about 0.8 eV, as often high as low. MgO's was about 3 eV too low, and that of an oxide of Al and Ti 1.5 eV too high. So a change in the barrier for electrons between insulators was no better than predicting none.", "caveats": ["By our own rule, a cell is partly crystallised if its cations' strongest Bragg peak is over half a perfect crystal's. Glassy ones have 0.15 to 0.4 of it, and some lie between.", "The hybrid's gaps of these glasses can miss those of real films by about 2 eV either way. Silica's is 9.9 eV against a measured 8.9 (Afanas'ev and Stesmans, 2000), and MgO's barriers on GaN are 2.3 eV for holes and 0.1 for electrons, against a measured 1.2 and 2.8 (Supardan and colleagues, 2019)."], "against_photoemission": "This very pair wasn't compared. In the check's ZrO₂ on GaN, the insulator's conduction edge over the channel's valence edge is 0.32 eV below one group's measured value, and the barrier for holes is 0.75 eV above one group's measured value. Nitrogen moves the valence edge, and this design may miss by another amount.", "quench_ps": 13.8, "partly_crystallised": false, "strongest_bragg_peak_of_the_cations": 0.264, "barriers_ev": {"electrons": 1.274, "holes": -0.421}, "r2scan_gap_at_one_k_point_ev": 1.733, "largest_force_left_ev_angstrom": 0.093, "structure_from_learned_potential": {"lattice_angstrom": [[9.567, 5.524, 0.0], [-9.567, 5.524, 0.0], [0.0, 0.0, 47.76]], "sites_fractional": [["Ga", 0.001, 0.5131, 0.5899], ["Ga", 0.1699, 0.8421, 0.5882], ["Ga", 0.0022, 0.0047, 0.5851], ["Ga", 0.1683, 0.3362, 0.5797], ["Ga", 0.3309, 0.6696, 0.5891], ["Ga", 0.3396, 0.1755, 0.586], ["Ga", 0.5008, 0.5032, 0.5888], ["Ga", 0.6705, 0.8385, 0.5872], ["Ga", 0.4999, 0.9991, 0.5845], ["Ga", 0.6661, 0.3387, 0.588], ["Ga", 0.8297, 0.6685, 0.5868], ["Ga", 0.8311, 0.1679, 0.589], ["N", 0.1672, 0.6729, 0.5745], ["N", 0.3351, 0.0056, 0.5732], ["N", 0.1686, 0.1701, 0.5721], ["N", 0.334, 0.5044, 0.5739], ["N", 0.5007, 0.8313, 0.5735], ["N", 0.503, 0.3406, 0.5732], ["N", 0.6663, 0.6711, 0.5736], ["N", 0.835, 0.0063, 0.574], ["N", 0.6692, 0.1711, 0.5743], ["N", 0.834, 0.5029, 0.5741], ["N", 0.9995, 0.8359, 0.5741], ["N", 0.9991, 0.3391, 0.5771], ["Ga", 0.167, 0.6675, 0.5337], ["Ga", 0.333, 0.0001, 0.5327], ["Ga", 0.1673, 0.1656, 0.5314], ["Ga", 0.3364, 0.5032, 0.5325], ["Ga", 0.5001, 0.8323, 0.5329], ["Ga", 0.501, 0.3348, 0.5329], ["Ga", 0.6668, 0.6672, 0.5331], ["Ga", 0.8327, 0.0004, 0.5329], ["Ga", 0.667, 0.1678, 0.5332], ["Ga", 0.8333, 0.5003, 0.5334], ["Ga", 0.0, 0.8326, 0.5331], ["Ga", 0.9975, 0.3343, 0.5331], ["N", 0.0, 0.5, 0.5197], ["N", 0.1667, 0.8333, 0.5197], ["N", 0.0, 0.0, 0.5197], ["N", 0.1667, 0.3333, 0.5197], ["N", 0.3333, 0.6667, 0.5197], ["N", 0.3333, 0.1667, 0.5197], ["N", 0.5, 0.5, 0.5197], ["N", 0.6667, 0.8333, 0.5197], ["N", 0.5, 0.0, 0.5197], ["N", 0.6667, 0.3333, 0.5197], ["N", 0.8333, 0.6667, 0.5197], ["N", 0.8333, 0.1667, 0.5197], ["Ga", 0.0, 0.5, 0.4787], ["Ga", 0.1667, 0.8333, 0.4787], ["Ga", 0.0, 0.0, 0.4787], ["Ga", 0.1667, 0.3333, 0.4787], ["Ga", 0.3333, 0.6667, 0.4787], ["Ga", 0.3333, 0.1667, 0.4787], ["Ga", 0.5, 0.5, 0.4787], ["Ga", 0.6667, 0.8333, 0.4787], ["Ga", 0.5, 0.0, 0.4787], ["Ga", 0.6667, 0.3333, 0.4787], ["Ga", 0.8333, 0.6667, 0.4787], ["Ga", 0.8333, 0.1667, 0.4787], ["N", 0.1667, 0.6667, 0.4653], ["N", 0.3333, 1.0, 0.4653], ["N", 0.1667, 0.1667, 0.4653], ["N", 0.3333, 0.5, 0.4653], ["N", 0.5, 0.8333, 0.4653], ["N", 0.5, 0.3333, 0.4653], ["N", 0.6667, 0.6667, 0.4653], ["N", 0.8333, 1.0, 0.4653], ["N", 0.6667, 0.1667, 0.4653], ["N", 0.8333, 0.5, 0.4653], ["N", 0.0, 0.8333, 0.4653], ["N", 1.0, 0.3333, 0.4653], ["Ga", 0.1667, 0.6667, 0.4243], ["Ga", 0.3333, 1.0, 0.4243], ["Ga", 0.1667, 0.1667, 0.4243], ["Ga", 0.3333, 0.5, 0.4243], ["Ga", 0.5, 0.8333, 0.4243], ["Ga", 0.5, 0.3333, 0.4243], ["Ga", 0.6667, 0.6667, 0.4243], ["Ga", 0.8333, 1.0, 0.4243], ["Ga", 0.6667, 0.1667, 0.4243], ["Ga", 0.8333, 0.5, 0.4243], ["Ga", 0.0, 0.8333, 0.4243], ["Ga", 1.0, 0.3333, 0.4243], ["N", 0.0, 0.5, 0.4109], ["N", 0.1667, 0.8333, 0.4109], ["N", 0.0, 0.0, 0.4109], ["N", 0.1667, 0.3333, 0.4109], ["N", 0.3333, 0.6667, 0.4109], ["N", 0.3333, 0.1667, 0.4109], ["N", 0.5, 0.5, 0.4109], ["N", 0.6667, 0.8333, 0.4109], ["N", 0.5, 0.0, 0.4109], ["N", 0.6667, 0.3333, 0.4109], ["N", 0.8333, 0.6667, 0.4109], ["N", 0.8333, 0.1667, 0.4109], ["Ga", 0.0, 0.5, 0.37], ["Ga", 0.1667, 0.8333, 0.37], ["Ga", 0.0, 0.0, 0.37], ["Ga", 0.1667, 0.3333, 0.37], ["Ga", 0.3333, 0.6667, 0.37], ["Ga", 0.3333, 0.1667, 0.37], ["Ga", 0.5, 0.5, 0.37], ["Ga", 0.6667, 0.8333, 0.37], ["Ga", 0.5, 0.0, 0.37], ["Ga", 0.6667, 0.3333, 0.37], ["Ga", 0.8333, 0.6667, 0.37], ["Ga", 0.8333, 0.1667, 0.37], ["N", 0.1667, 0.6667, 0.3565], ["N", 0.3333, 1.0, 0.3565], ["N", 0.1667, 0.1667, 0.3565], ["N", 0.3333, 0.5, 0.3565], ["N", 0.5, 0.8333, 0.3565], ["N", 0.5, 0.3333, 0.3565], ["N", 0.6667, 0.6667, 0.3565], ["N", 0.8333, 1.0, 0.3565], ["N", 0.6667, 0.1667, 0.3565], ["N", 0.8333, 0.5, 0.3565], ["N", 0.0, 0.8333, 0.3565], ["N", 1.0, 0.3333, 0.3565], ["H", 0.3333, 1.0, 0.3352], ["H", 0.1667, 0.1667, 0.3352], ["H", 0.3333, 0.5, 0.3352], ["H", 0.5, 0.8333, 0.3352], ["H", 0.6667, 0.6667, 0.3352], ["H", 0.6667, 0.1667, 0.3352], ["H", 0.8333, 0.5, 0.3352], ["H", 0.0, 0.8333, 0.3352], ["H", 1.0, 0.3333, 0.3352], ["Ga", 0.0065, 0.5032, 0.0006], ["Ga", 0.1765, 0.8379, 0.9982], ["Ga", 0.0051, 0.9993, 0.9972], ["Ga", 0.1659, 0.3303, 0.0023], ["Ga", 0.341, 0.6684, 0.0004], ["Ga", 0.3344, 0.167, 0.9992], ["Ga", 0.496, 0.4986, 0.001], ["Ga", 0.6668, 0.8303, 0.9984], ["Ga", 0.5062, 0.0024, 0.9997], ["Ga", 0.6671, 0.3381, 0.0006], ["Ga", 0.8398, 0.6678, 0.9998], ["Ga", 0.8353, 0.1658, 0.0085], ["N", 0.1719, 0.6695, 0.0134], ["N", 0.3398, 0.0036, 0.0132], ["N", 0.1658, 0.1633, 0.0133], ["N", 0.3309, 0.498, 0.0147], ["N", 0.5072, 0.8363, 0.0139], ["N", 0.4992, 0.3322, 0.0138], ["N", 0.6694, 0.6648, 0.0127], ["N", 0.837, 0.9984, 0.0124], ["N", 0.6701, 0.1714, 0.0135], ["N", 0.838, 0.5011, 0.0132], ["N", 0.0066, 0.8359, 0.0124], ["N", 0.0001, 0.335, 0.0149], ["Ga", 0.168, 0.668, 0.0541], ["Ga", 0.3336, 0.0003, 0.054], ["Ga", 0.1666, 0.1653, 0.0542], ["Ga", 0.3335, 0.5004, 0.055], ["Ga", 0.5011, 0.8337, 0.0543], ["Ga", 0.4991, 0.3328, 0.0545], ["Ga", 0.6671, 0.6662, 0.0539], ["Ga", 0.834, 0.9969, 0.0547], ["Ga", 0.6646, 0.167, 0.0553], ["Ga", 0.8341, 0.5006, 0.0543], ["Ga", 0.0016, 0.8339, 0.0536], ["Ga", 0.0019, 0.3358, 0.0559], ["N", 0.0, 0.5, 0.0678], ["N", 0.1667, 0.8333, 0.0678], ["N", 0.0, 0.0, 0.0678], ["N", 0.1667, 0.3333, 0.0678], ["N", 0.3333, 0.6667, 0.0678], ["N", 0.3333, 0.1667, 0.0678], ["N", 0.5, 0.5, 0.0678], ["N", 0.6667, 0.8333, 0.0678], ["N", 0.5, 0.0, 0.0678], ["N", 0.6667, 0.3333, 0.0678], ["N", 0.8333, 0.6667, 0.0678], ["N", 0.8333, 0.1667, 0.0678], ["Ga", 0.0, 0.5, 0.1088], ["Ga", 0.1667, 0.8333, 0.1088], ["Ga", 0.0, 0.0, 0.1088], ["Ga", 0.1667, 0.3333, 0.1088], ["Ga", 0.3333, 0.6667, 0.1088], ["Ga", 0.3333, 0.1667, 0.1088], ["Ga", 0.5, 0.5, 0.1088], ["Ga", 0.6667, 0.8333, 0.1088], ["Ga", 0.5, 0.0, 0.1088], ["Ga", 0.6667, 0.3333, 0.1088], ["Ga", 0.8333, 0.6667, 0.1088], ["Ga", 0.8333, 0.1667, 0.1088], ["N", 0.1667, 0.6667, 0.1222], ["N", 0.3333, 1.0, 0.1222], ["N", 0.1667, 0.1667, 0.1222], ["N", 0.3333, 0.5, 0.1222], ["N", 0.5, 0.8333, 0.1222], ["N", 0.5, 0.3333, 0.1222], ["N", 0.6667, 0.6667, 0.1222], ["N", 0.8333, 1.0, 0.1222], ["N", 0.6667, 0.1667, 0.1222], ["N", 0.8333, 0.5, 0.1222], ["N", 0.0, 0.8333, 0.1222], ["N", 1.0, 0.3333, 0.1222], ["Ga", 0.1667, 0.6667, 0.1631], ["Ga", 0.3333, 1.0, 0.1631], ["Ga", 0.1667, 0.1667, 0.1631], ["Ga", 0.3333, 0.5, 0.1631], ["Ga", 0.5, 0.8333, 0.1631], ["Ga", 0.5, 0.3333, 0.1631], ["Ga", 0.6667, 0.6667, 0.1631], ["Ga", 0.8333, 1.0, 0.1631], ["Ga", 0.6667, 0.1667, 0.1631], ["Ga", 0.8333, 0.5, 0.1631], ["Ga", 0.0, 0.8333, 0.1631], ["Ga", 1.0, 0.3333, 0.1631], ["N", 0.0, 0.5, 0.1765], ["N", 0.1667, 0.8333, 0.1765], ["N", 0.0, 0.0, 0.1765], ["N", 0.1667, 0.3333, 0.1765], ["N", 0.3333, 0.6667, 0.1765], ["N", 0.3333, 0.1667, 0.1765], ["N", 0.5, 0.5, 0.1765], ["N", 0.6667, 0.8333, 0.1765], ["N", 0.5, 0.0, 0.1765], ["N", 0.6667, 0.3333, 0.1765], ["N", 0.8333, 0.6667, 0.1765], ["N", 0.8333, 0.1667, 0.1765], ["Ga", 0.0, 0.5, 0.2175], ["Ga", 0.1667, 0.8333, 0.2175], ["Ga", 0.0, 0.0, 0.2175], ["Ga", 0.1667, 0.3333, 0.2175], ["Ga", 0.3333, 0.6667, 0.2175], ["Ga", 0.3333, 0.1667, 0.2175], ["Ga", 0.5, 0.5, 0.2175], ["Ga", 0.6667, 0.8333, 0.2175], ["Ga", 0.5, 0.0, 0.2175], ["Ga", 0.6667, 0.3333, 0.2175], ["Ga", 0.8333, 0.6667, 0.2175], ["Ga", 0.8333, 0.1667, 0.2175], ["N", 0.1667, 0.6667, 0.2309], ["N", 0.3333, 1.0, 0.2309], ["N", 0.1667, 0.1667, 0.2309], ["N", 0.3333, 0.5, 0.2309], ["N", 0.5, 0.8333, 0.2309], ["N", 0.5, 0.3333, 0.2309], ["N", 0.6667, 0.6667, 0.2309], ["N", 0.8333, 1.0, 0.2309], ["N", 0.6667, 0.1667, 0.2309], ["N", 0.8333, 0.5, 0.2309], ["N", 0.0, 0.8333, 0.2309], ["N", 1.0, 0.3333, 0.2309], ["H", 0.3333, 1.0, 0.2523], ["H", 0.1667, 0.1667, 0.2523], ["H", 0.3333, 0.5, 0.2523], ["H", 0.5, 0.8333, 0.2523], ["H", 0.6667, 0.6667, 0.2523], ["H", 0.6667, 0.1667, 0.2523], ["H", 0.8333, 0.5, 0.2523], ["H", 0.0, 0.8333, 0.2523], ["H", 1.0, 0.3333, 0.2523], ["Zr", 0.8272, 0.4632, 0.8704], ["O", 0.1154, 0.1584, 0.7904], ["O", 0.6826, 0.6039, 0.9165], ["O", 0.9779, 0.8838, 0.6676], ["Zr", 0.5294, 0.6529, 0.7682], ["Zr", 0.2929, 0.3153, 0.773], ["N", 0.7106, 0.2413, 0.8859], ["O", 0.3144, 0.1628, 0.9609], ["Zr", 0.7272, 0.9051, 0.8131], ["N", 0.5126, 0.5256, 0.6275], ["O", 0.6625, 0.5846, 0.7836], ["N", 0.2469, 0.1063, 0.6904], ["O", 0.7879, 0.9433, 0.6899], ["O", 0.54, 0.3838, 0.6891], ["Sr", 0.7867, 0.0505, 0.8753], ["O", 0.9683, 0.0304, 0.8496], ["O", 0.6223, 0.6542, 0.6777], ["O", 0.9883, 0.4441, 0.707], ["O", 0.1682, 0.7685, 0.68], ["Zr", 0.5661, 0.4227, 0.9379], ["O", 0.0344, 0.8292, 0.915], ["O", 0.3819, 0.9798, 0.9094], ["N", 0.9575, 0.4757, 0.8384], ["N", 0.1502, 0.0984, 0.9006], ["Zr", 0.0012, 0.8872, 0.8749], ["N", 0.6415, 0.7845, 0.8466], ["N", 0.3044, 0.4436, 0.686], ["Sr", 0.1128, 0.4643, 0.6614], ["O", 0.504, 0.9865, 0.6229], ["Sr", 0.4053, 0.9593, 0.801], ["Zr", 0.5075, 0.1536, 0.8852], ["O", 0.5317, 0.0066, 0.9617], ["O", 0.624, 0.2712, 0.7338], ["N", 0.6864, 0.3295, 0.8016], ["N", 0.138, 0.9182, 0.84], ["N", 0.8353, 0.5934, 0.6818], ["Zr", 0.6442, 0.4889, 0.6511], ["O", 0.8801, 0.1269, 0.9209], ["O", 0.8734, 0.6765, 0.9608], ["O", 0.0255, 0.5022, 0.9612], ["O", 0.8124, 0.1496, 0.6296], ["N", 0.414, 0.2456, 0.7888], ["Zr", 0.376, 0.8405, 0.942], ["Zr", 0.8691, 0.0184, 0.6519], ["Sr", 0.8054, 0.2839, 0.9353], ["O", 0.028, 0.1984, 0.6699], ["O", 0.0066, 0.7078, 0.7885], ["Sr", 0.1382, 0.506, 0.7472], ["N", 0.9814, 0.8491, 0.7305], ["O", 0.4711, 0.1175, 0.8431], ["O", 0.4666, 0.4738, 0.9632], ["O", 0.4423, 0.0582, 0.6669], ["O", 0.1228, 0.3165, 0.9647], ["O", 0.6932, 0.8555, 0.6274], ["Zr", 0.1848, 0.0419, 0.6463], ["O", 0.3068, 0.2662, 0.8444], ["Zr", 0.8269, 0.806, 0.9365], ["Zr", 0.2398, 0.0271, 0.9301], ["Zr", 0.639, 0.1664, 0.6454], ["N", 0.1944, 0.3735, 0.9101], ["Zr", 0.8247, 0.7792, 0.6997], ["O", 0.0072, 0.9927, 0.9573], ["O", 0.8093, 0.5312, 0.7449], ["Zr", 0.5161, 0.6957, 0.6458], ["N", 0.6552, 0.3343, 0.6276], ["O", 0.0178, 0.0367, 0.6235], ["O", 0.702, 0.8275, 0.9609], ["O", 0.252, 0.7416, 0.8225], ["N", 0.3316, 0.6773, 0.6285], ["Zr", 0.4704, 0.1694, 0.7026], ["Zr", 0.4816, 0.5285, 0.7076], ["O", 0.4531, 0.5279, 0.8749], ["Zr", 0.1725, 0.9082, 0.7098], ["Sr", 0.3767, 0.6267, 0.8367], ["Zr", 0.8055, 0.4286, 0.7082], ["O", 0.4083, 0.6377, 0.7342], ["O", 0.0042, 0.546, 0.6285], ["Zr", 0.3154, 0.3243, 0.8864], ["O", 0.9053, 0.5084, 0.9096], ["N", 0.5596, 0.8332, 0.7857], ["Zr", 0.8577, 0.3124, 0.8097], ["O", 0.4663, 0.8063, 0.6756], ["O", 0.6807, 0.7118, 0.7337], ["Zr", 0.0575, 0.702, 0.8279], ["N", 0.2082, 0.8472, 0.9586], ["O", 0.8182, 0.655, 0.6257], ["N", 0.8846, 0.681, 0.8612], ["N", 0.1739, 0.8675, 0.628], ["Zr", 0.8683, 0.727, 0.7653], ["O", 0.6315, 0.4394, 0.8579], ["O", 0.6654, 0.3527, 0.962], ["Zr", 0.6697, 0.6499, 0.8723], ["Zr", 0.0668, 0.1782, 0.9306], ["Zr", 0.2092, 0.5066, 0.9416], ["Zr", 0.1795, 0.2485, 0.6976], ["Zr", 0.141, 0.0929, 0.8279], ["O", 0.9578, 0.3259, 0.7751], ["Zr", 0.9849, 0.6968, 0.6499], ["O", 0.4611, 0.4185, 0.7442], ["O", 0.2044, 0.6644, 0.9185], ["O", 0.321, 0.1895, 0.6235], ["Zr", 0.3421, 0.8462, 0.6502], ["Zr", 0.5193, 0.2994, 0.8266], ["O", 0.1552, 0.2764, 0.7385], ["Sr", 0.5335, 0.8868, 0.7205], ["O", 0.8109, 0.8509, 0.895], ["O", 0.6917, 0.2387, 0.6849], ["N", 0.4478, 0.2741, 0.9079], ["O", 0.8597, 0.8849, 0.7864], ["Sr", 0.9358, 0.0997, 0.7581], ["N", 0.3631, 0.9855, 0.7268], ["O", 0.7809, 0.1075, 0.8215], ["Zr", 0.0325, 0.6649, 0.9353], ["N", 0.3668, 0.6704, 0.9615], ["O", 0.3483, 0.5025, 0.7897], ["Zr", 0.6199, 0.3858, 0.7662]]}, "structure_after_r2scan": {"lattice_angstrom": [[9.567, 5.524, 0.0], [-9.567, 5.524, 0.0], [0.0, 0.0, 47.76]], "sites_fractional": [["Ga", 0.9978, 0.509, 0.5898], ["Ga", 0.1661, 0.8382, 0.5886], ["Ga", 0.9987, 0.0004, 0.5864], ["Ga", 0.1654, 0.3332, 0.5807], ["Ga", 0.3278, 0.6662, 0.5895], ["Ga", 0.3349, 0.1729, 0.5863], ["Ga", 0.4982, 0.5015, 0.5886], ["Ga", 0.667, 0.8351, 0.5868], ["Ga", 0.4951, 0.9948, 0.5845], ["Ga", 0.6622, 0.3355, 0.5883], ["Ga", 0.8267, 0.6654, 0.587], ["Ga", 0.8259, 0.1647, 0.589], ["N", 0.1646, 0.6699, 0.5744], ["N", 0.3314, 0.0034, 0.5734], ["N", 0.1632, 0.1661, 0.5725], ["N", 0.3304, 0.5012, 0.5738], ["N", 0.4976, 0.8284, 0.5733], ["N", 0.4991, 0.3376, 0.5732], ["N", 0.6646, 0.6691, 0.5733], ["N", 0.8331, 0.0042, 0.5742], ["N", 0.6645, 0.1675, 0.5741], ["N", 0.8307, 0.4997, 0.5741], ["N", 0.9964, 0.8331, 0.5741], ["N", 0.9957, 0.3354, 0.5768], ["Ga", 0.1667, 0.6674, 0.5339], ["Ga", 0.3324, 1.0, 0.5329], ["Ga", 0.1665, 0.1652, 0.5319], ["Ga", 0.3356, 0.5026, 0.5328], ["Ga", 0.4996, 0.8318, 0.533], ["Ga", 0.5005, 0.3344, 0.5331], ["Ga", 0.6667, 0.6669, 0.5331], ["Ga", 0.8329, 0.0003, 0.5333], ["Ga", 0.6664, 0.1674, 0.5333], ["Ga", 0.8328, 0.4999, 0.5335], ["Ga", 0.9996, 0.8325, 0.5334], ["Ga", 0.9974, 0.334, 0.5334], ["N", 0.0, 0.5, 0.5197], ["N", 0.1667, 0.8333, 0.5197], ["N", 0.0, 0.0, 0.5197], ["N", 0.1667, 0.3333, 0.5197], ["N", 0.3333, 0.6667, 0.5197], ["N", 0.3333, 0.1667, 0.5197], ["N", 0.5, 0.5, 0.5197], ["N", 0.6667, 0.8333, 0.5197], ["N", 0.5, 0.0, 0.5197], ["N", 0.6667, 0.3333, 0.5197], ["N", 0.8333, 0.6667, 0.5197], ["N", 0.8333, 0.1667, 0.5197], ["Ga", 0.0, 0.5, 0.4787], ["Ga", 0.1667, 0.8333, 0.4787], ["Ga", 0.0, 0.0, 0.4787], ["Ga", 0.1667, 0.3333, 0.4787], ["Ga", 0.3333, 0.6667, 0.4787], ["Ga", 0.3333, 0.1667, 0.4787], ["Ga", 0.5, 0.5, 0.4787], ["Ga", 0.6667, 0.8333, 0.4787], ["Ga", 0.5, 0.0, 0.4787], ["Ga", 0.6667, 0.3333, 0.4787], ["Ga", 0.8333, 0.6667, 0.4787], ["Ga", 0.8333, 0.1667, 0.4787], ["N", 0.1667, 0.6667, 0.4653], ["N", 0.3333, 1.0, 0.4653], ["N", 0.1667, 0.1667, 0.4653], ["N", 0.3333, 0.5, 0.4653], ["N", 0.5, 0.8333, 0.4653], ["N", 0.5, 0.3333, 0.4653], ["N", 0.6667, 0.6667, 0.4653], ["N", 0.8333, 1.0, 0.4653], ["N", 0.6667, 0.1667, 0.4653], ["N", 0.8333, 0.5, 0.4653], ["N", 0.0, 0.8333, 0.4653], ["N", 1.0, 0.3333, 0.4653], ["Ga", 0.1667, 0.6667, 0.4243], ["Ga", 0.3333, 1.0, 0.4243], ["Ga", 0.1667, 0.1667, 0.4243], ["Ga", 0.3333, 0.5, 0.4243], ["Ga", 0.5, 0.8333, 0.4243], ["Ga", 0.5, 0.3333, 0.4243], ["Ga", 0.6667, 0.6667, 0.4243], ["Ga", 0.8333, 1.0, 0.4243], ["Ga", 0.6667, 0.1667, 0.4243], ["Ga", 0.8333, 0.5, 0.4243], ["Ga", 0.0, 0.8333, 0.4243], ["Ga", 1.0, 0.3333, 0.4243], ["N", 0.0, 0.5, 0.4109], ["N", 0.1667, 0.8333, 0.4109], ["N", 0.0, 0.0, 0.4109], ["N", 0.1667, 0.3333, 0.4109], ["N", 0.3333, 0.6667, 0.4109], ["N", 0.3333, 0.1667, 0.4109], ["N", 0.5, 0.5, 0.4109], ["N", 0.6667, 0.8333, 0.4109], ["N", 0.5, 0.0, 0.4109], ["N", 0.6667, 0.3333, 0.4109], ["N", 0.8333, 0.6667, 0.4109], ["N", 0.8333, 0.1667, 0.4109], ["Ga", 0.0, 0.5, 0.37], ["Ga", 0.1667, 0.8333, 0.37], ["Ga", 0.0, 0.0, 0.37], ["Ga", 0.1667, 0.3333, 0.37], ["Ga", 0.3333, 0.6667, 0.37], ["Ga", 0.3333, 0.1667, 0.37], ["Ga", 0.5, 0.5, 0.37], ["Ga", 0.6667, 0.8333, 0.37], ["Ga", 0.5, 0.0, 0.37], ["Ga", 0.6667, 0.3333, 0.37], ["Ga", 0.8333, 0.6667, 0.37], ["Ga", 0.8333, 0.1667, 0.37], ["N", 0.1667, 0.6667, 0.3565], ["N", 0.3333, 1.0, 0.3565], ["N", 0.1667, 0.1667, 0.3565], ["N", 0.3333, 0.5, 0.3565], ["N", 0.5, 0.8333, 0.3565], ["N", 0.5, 0.3333, 0.3565], ["N", 0.6667, 0.6667, 0.3565], ["N", 0.8333, 1.0, 0.3565], ["N", 0.6667, 0.1667, 0.3565], ["N", 0.8333, 0.5, 0.3565], ["N", 0.0, 0.8333, 0.3565], ["N", 1.0, 0.3333, 0.3565], ["H", 0.3333, 1.0, 0.3352], ["H", 0.1667, 0.1667, 0.3352], ["H", 0.3333, 0.5, 0.3352], ["H", 0.5, 0.8333, 0.3352], ["H", 0.6667, 0.6667, 0.3352], ["H", 0.6667, 0.1667, 0.3352], ["H", 0.8333, 0.5, 0.3352], ["H", 0.0, 0.8333, 0.3352], ["H", 1.0, 0.3333, 0.3352], ["Ga", 0.0045, 0.5012, 0.0008], ["Ga", 0.1736, 0.8339, 0.9986], ["Ga", 0.0058, 0.9978, 0.9973], ["Ga", 0.1654, 0.3282, 0.0019], ["Ga", 0.339, 0.6652, 1.0], ["Ga", 0.3341, 0.1648, 0.9995], ["Ga", 0.4952, 0.4961, 0.0007], ["Ga", 0.6665, 0.829, 0.9983], ["Ga", 0.5041, 0.999, 0.9994], ["Ga", 0.6665, 0.3366, 0.0006], ["Ga", 0.8375, 0.6663, 0.9996], ["Ga", 0.8362, 0.1651, 0.0082], ["N", 0.1707, 0.6666, 0.0138], ["N", 0.3387, 0.0007, 0.0134], ["N", 0.1659, 0.1622, 0.0135], ["N", 0.3304, 0.4956, 0.0146], ["N", 0.506, 0.8337, 0.0137], ["N", 0.499, 0.3306, 0.014], ["N", 0.6678, 0.6631, 0.0128], ["N", 0.8375, 0.9974, 0.0125], ["N", 0.6694, 0.1688, 0.0132], ["N", 0.8368, 0.5001, 0.0134], ["N", 0.0046, 0.8338, 0.0127], ["N", 0.0006, 0.3341, 0.0151], ["Ga", 0.1679, 0.6677, 0.0541], ["Ga", 0.3336, 0.9999, 0.0538], ["Ga", 0.1665, 0.1653, 0.0541], ["Ga", 0.3333, 0.5001, 0.0547], ["Ga", 0.5007, 0.8332, 0.054], ["Ga", 0.4989, 0.3327, 0.0543], ["Ga", 0.6668, 0.6659, 0.0537], ["Ga", 0.8341, 0.9967, 0.0545], ["Ga", 0.6644, 0.1667, 0.0549], ["Ga", 0.834, 0.5007, 0.0542], ["Ga", 0.0013, 0.8336, 0.0535], ["Ga", 0.002, 0.3358, 0.0558], ["N", 0.0, 0.5, 0.0678], ["N", 0.1667, 0.8333, 0.0678], ["N", 0.0, 0.0, 0.0678], ["N", 0.1667, 0.3333, 0.0678], ["N", 0.3333, 0.6667, 0.0678], ["N", 0.3333, 0.1667, 0.0678], ["N", 0.5, 0.5, 0.0678], ["N", 0.6667, 0.8333, 0.0678], ["N", 0.5, 0.0, 0.0678], ["N", 0.6667, 0.3333, 0.0678], ["N", 0.8333, 0.6667, 0.0678], ["N", 0.8333, 0.1667, 0.0678], ["Ga", 0.0, 0.5, 0.1088], ["Ga", 0.1667, 0.8333, 0.1088], ["Ga", 0.0, 0.0, 0.1088], ["Ga", 0.1667, 0.3333, 0.1088], ["Ga", 0.3333, 0.6667, 0.1088], ["Ga", 0.3333, 0.1667, 0.1088], ["Ga", 0.5, 0.5, 0.1088], ["Ga", 0.6667, 0.8333, 0.1088], ["Ga", 0.5, 0.0, 0.1088], ["Ga", 0.6667, 0.3333, 0.1088], ["Ga", 0.8333, 0.6667, 0.1088], ["Ga", 0.8333, 0.1667, 0.1088], ["N", 0.1667, 0.6667, 0.1222], ["N", 0.3333, 1.0, 0.1222], ["N", 0.1667, 0.1667, 0.1222], ["N", 0.3333, 0.5, 0.1222], ["N", 0.5, 0.8333, 0.1222], ["N", 0.5, 0.3333, 0.1222], ["N", 0.6667, 0.6667, 0.1222], ["N", 0.8333, 1.0, 0.1222], ["N", 0.6667, 0.1667, 0.1222], ["N", 0.8333, 0.5, 0.1222], ["N", 0.0, 0.8333, 0.1222], ["N", 1.0, 0.3333, 0.1222], ["Ga", 0.1667, 0.6667, 0.1631], ["Ga", 0.3333, 1.0, 0.1631], ["Ga", 0.1667, 0.1667, 0.1631], ["Ga", 0.3333, 0.5, 0.1631], ["Ga", 0.5, 0.8333, 0.1631], ["Ga", 0.5, 0.3333, 0.1631], ["Ga", 0.6667, 0.6667, 0.1631], ["Ga", 0.8333, 1.0, 0.1631], ["Ga", 0.6667, 0.1667, 0.1631], ["Ga", 0.8333, 0.5, 0.1631], ["Ga", 0.0, 0.8333, 0.1631], ["Ga", 1.0, 0.3333, 0.1631], ["N", 0.0, 0.5, 0.1765], ["N", 0.1667, 0.8333, 0.1765], ["N", 0.0, 0.0, 0.1765], ["N", 0.1667, 0.3333, 0.1765], ["N", 0.3333, 0.6667, 0.1765], ["N", 0.3333, 0.1667, 0.1765], ["N", 0.5, 0.5, 0.1765], ["N", 0.6667, 0.8333, 0.1765], ["N", 0.5, 0.0, 0.1765], ["N", 0.6667, 0.3333, 0.1765], ["N", 0.8333, 0.6667, 0.1765], ["N", 0.8333, 0.1667, 0.1765], ["Ga", 0.0, 0.5, 0.2175], ["Ga", 0.1667, 0.8333, 0.2175], ["Ga", 0.0, 0.0, 0.2175], ["Ga", 0.1667, 0.3333, 0.2175], ["Ga", 0.3333, 0.6667, 0.2175], ["Ga", 0.3333, 0.1667, 0.2175], ["Ga", 0.5, 0.5, 0.2175], ["Ga", 0.6667, 0.8333, 0.2175], ["Ga", 0.5, 0.0, 0.2175], ["Ga", 0.6667, 0.3333, 0.2175], ["Ga", 0.8333, 0.6667, 0.2175], ["Ga", 0.8333, 0.1667, 0.2175], ["N", 0.1667, 0.6667, 0.2309], ["N", 0.3333, 1.0, 0.2309], ["N", 0.1667, 0.1667, 0.2309], ["N", 0.3333, 0.5, 0.2309], ["N", 0.5, 0.8333, 0.2309], ["N", 0.5, 0.3333, 0.2309], ["N", 0.6667, 0.6667, 0.2309], ["N", 0.8333, 1.0, 0.2309], ["N", 0.6667, 0.1667, 0.2309], ["N", 0.8333, 0.5, 0.2309], ["N", 0.0, 0.8333, 0.2309], ["N", 1.0, 0.3333, 0.2309], ["H", 0.3333, 1.0, 0.2523], ["H", 0.1667, 0.1667, 0.2523], ["H", 0.3333, 0.5, 0.2523], ["H", 0.5, 0.8333, 0.2523], ["H", 0.6667, 0.6667, 0.2523], ["H", 0.6667, 0.1667, 0.2523], ["H", 0.8333, 0.5, 0.2523], ["H", 0.0, 0.8333, 0.2523], ["H", 1.0, 0.3333, 0.2523], ["Zr", 0.8086, 0.4487, 0.8717], ["O", 0.0928, 0.1408, 0.7908], ["O", 0.6786, 0.6046, 0.9168], ["O", 0.9932, 0.8653, 0.6717], ["Zr", 0.5071, 0.6372, 0.7678], ["Zr", 0.2679, 0.2966, 0.7724], ["N", 0.693, 0.2244, 0.8865], ["O", 0.3128, 0.1542, 0.9616], ["Zr", 0.6995, 0.8861, 0.8118], ["N", 0.5106, 0.5271, 0.6268], ["O", 0.63, 0.5557, 0.7827], ["N", 0.2275, 0.0953, 0.6928], ["O", 0.7861, 0.9258, 0.6872], ["O", 0.5373, 0.3716, 0.6885], ["Sr", 0.7817, 0.0446, 0.8743], ["O", 0.9696, 0.0294, 0.8501], ["O", 0.6057, 0.6392, 0.6778], ["O", 0.9571, 0.4196, 0.7077], ["O", 0.1556, 0.7371, 0.6793], ["Zr", 0.5686, 0.4216, 0.9377], ["O", 0.0191, 0.8184, 0.9156], ["O", 0.3624, 0.9683, 0.9104], ["N", 0.9347, 0.456, 0.8399], ["N", 0.1424, 0.0901, 0.9016], ["Zr", 0.9959, 0.8816, 0.8743], ["N", 0.6214, 0.7684, 0.8456], ["N", 0.2876, 0.4255, 0.6866], ["Sr", 0.1003, 0.4589, 0.6638], ["O", 0.4929, 0.9755, 0.6225], ["Sr", 0.3739, 0.942, 0.8043], ["Zr", 0.4898, 0.1408, 0.8864], ["O", 0.5222, 0.9953, 0.9615], ["O", 0.5975, 0.2425, 0.7338], ["N", 0.6596, 0.3051, 0.8011], ["N", 0.1255, 0.9056, 0.8393], ["N", 0.8201, 0.5769, 0.6808], ["Zr", 0.635, 0.4812, 0.6507], ["O", 0.8667, 0.1065, 0.9216], ["O", 0.8626, 0.6706, 0.9609], ["O", 0.0153, 0.4942, 0.9617], ["O", 0.7987, 0.1444, 0.629], ["N", 0.3854, 0.2259, 0.7905], ["Zr", 0.3634, 0.8302, 0.9419], ["Zr", 0.8609, 0.0184, 0.6507], ["Sr", 0.7855, 0.2597, 0.9353], ["O", 0.0123, 0.1946, 0.6693], ["O", 0.9725, 0.6756, 0.7896], ["Sr", 0.1124, 0.4894, 0.7476], ["N", 0.9627, 0.8171, 0.7311], ["O", 0.4493, 0.1094, 0.8444], ["O", 0.4654, 0.4683, 0.9632], ["O", 0.4039, 0.0518, 0.663], ["O", 0.1148, 0.3085, 0.9648], ["O", 0.6873, 0.8516, 0.6262], ["Zr", 0.1912, 0.0361, 0.6475], ["O", 0.2961, 0.2666, 0.8454], ["Zr", 0.8206, 0.8029, 0.9353], ["Zr", 0.2211, 0.0126, 0.9325], ["Zr", 0.619, 0.1528, 0.6451], ["N", 0.1796, 0.3639, 0.91], ["Zr", 0.811, 0.7588, 0.6996], ["O", 0.0119, 0.9891, 0.9577], ["O", 0.7765, 0.5044, 0.7439], ["Zr", 0.5151, 0.6959, 0.6459], ["N", 0.6454, 0.3256, 0.6275], ["O", 0.0086, 0.0182, 0.6252], ["O", 0.7021, 0.8276, 0.9612], ["O", 0.228, 0.7177, 0.824], ["N", 0.3275, 0.6701, 0.6288], ["Zr", 0.4426, 0.1457, 0.7027], ["Zr", 0.4654, 0.5072, 0.7074], ["O", 0.4445, 0.5249, 0.8773], ["Zr", 0.1446, 0.8822, 0.7081], ["Sr", 0.3524, 0.6011, 0.8373], ["Zr", 0.7737, 0.4034, 0.7076], ["O", 0.391, 0.6194, 0.7333], ["O", 0.9977, 0.5349, 0.628], ["Zr", 0.3089, 0.3202, 0.8873], ["O", 0.883, 0.4903, 0.9114], ["N", 0.535, 0.8183, 0.7841], ["Zr", 0.8342, 0.2968, 0.8105], ["O", 0.4715, 0.8165, 0.6746], ["O", 0.6635, 0.6917, 0.7333], ["Zr", 0.0342, 0.6817, 0.8289], ["N", 0.1954, 0.8341, 0.9593], ["O", 0.8135, 0.6497, 0.6256], ["N", 0.8763, 0.6703, 0.8623], ["N", 0.1662, 0.8571, 0.628], ["Zr", 0.8398, 0.6993, 0.7656], ["O", 0.6195, 0.4348, 0.8576], ["O", 0.6623, 0.3471, 0.9623], ["Zr", 0.6603, 0.6441, 0.8724], ["Zr", 0.0577, 0.1705, 0.9303], ["Zr", 0.1951, 0.4975, 0.9413], ["Zr", 0.1552, 0.2335, 0.6987], ["Zr", 0.1387, 0.0877, 0.8276], ["O", 0.9378, 0.3141, 0.7765], ["Zr", 0.9778, 0.6846, 0.6502], ["O", 0.4281, 0.3791, 0.7419], ["O", 0.1897, 0.6549, 0.9184], ["O", 0.3071, 0.1882, 0.6233], ["Zr", 0.3296, 0.8331, 0.6507], ["Zr", 0.5032, 0.2911, 0.8271], ["O", 0.1214, 0.2582, 0.7391], ["Sr", 0.5129, 0.872, 0.7222], ["O", 0.8011, 0.8444, 0.8936], ["O", 0.6615, 0.2028, 0.6852], ["N", 0.4468, 0.2751, 0.9081], ["O", 0.8266, 0.8573, 0.7854], ["Sr", 0.9076, 0.0889, 0.761], ["N", 0.3401, 0.9597, 0.724], ["O", 0.7651, 0.091, 0.8202], ["Zr", 0.0161, 0.6518, 0.9351], ["N", 0.3555, 0.6606, 0.9612], ["O", 0.3247, 0.4856, 0.7883], ["Zr", 0.5903, 0.3573, 0.7658]]}, "definitions": "The barrier for holes is the channel's valence edge less the insulator's, and that for electrons is the insulator's conduction edge less the channel's. By our own rule, the glass's valence edge passes over one filled level for every 20 anions, which in oxides usually puts it 0.2 to 0.7 eV under the highest, and with nitrogen can put it further. Its conduction edge passes over up to as many empty levels that are spread over fewer than ten atoms.", "run_times": ["r²SCAN and HSE06 on the channel's crystal (4 atoms): 11 s on 16 vCPUs (Intel Xeon).", "melt, quench and vibrations of the glass with PET-MAD, 6 runs (103 atoms): 881 to 2,133 s each on 4 vCPUs (AMD EPYC, Intel Xeon).", "r²SCAN relaxation of the glass in the DFT code, 6 runs (103 atoms): 178 to 1,825 s each on 16 vCPUs (AMD EPYC).", "levels of the glass in the DFT code, once with HSE06 and twice with dielectric-dependent PBE0, 6 runs (103 atoms): 225 to 472 s each on 16 vCPUs (AMD EPYC, Intel Xeon).", "melt and quench of the insulator on the channel with PET-MAD, 10 runs (284 atoms): 1,249 to 4,501 s each on 16 vCPUs (AMD EPYC).", "r²SCAN relaxation of the stack in the DFT code, 10 runs (374 atoms): 366 to 1,311 s each on 16 vCPUs (AMD EPYC, Intel Xeon)."]}